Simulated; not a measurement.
{"formula": "(C10H6)(C8H4N2)", "space_group": "P-1", "property": "relaxed structure and formation energy", "method": {"name": "r²SCAN+rVV10", "program": "dft", "known_error": "On molecular and organic crystals with hydrogen in our tests, none with a Hubbard U, it put 14 formation energies 0.1 eV per atom below their measured enthalpies, and made volumes 5% too small, on average. Its competing phases and elements may have used any of our builds. Put on one zero, their energies agreed within 0.13 meV per atom in nine of ten, but about one magnetic run in fifty ended in another state."}, "notes": ["The hull is built from a list of measured and predicted phases of these elements, in the same method. Most of those were relaxed by a learned potential and then loosely by DFT, which in a few left the potential's cell as it was.", "The formation energy leaves out zero-point energy, which matters with so much hydrogen.", "The cohesive energy is relative to free atoms, and not to free molecules.", "An organic compound can lie far above the hull and still keep, since its bonds change only over high barriers.", "A label such as C1 counts that element's sites, in the structure's order.", "The formation energy is relative to graphite, H₂ molecules and N₂ molecules.", "Our list of phases has no other structure of this formula, so none was compared.", "In a crystal of molecules, the gap in r²SCAN+rVV10 was typically 35 to 45% narrower than by G₀W₀ in our tests."], "structure": {"cell": {"a": 7.033, "b": 7.286, "c": 8.059, "alpha": 114.96, "beta": 91.93, "gamma": 117.34}, "sites": [["C", "2i", 0.0176, 0.3001, 0.436], ["C", "2i", 0.0353, 0.6415, 0.6939], ["C", "2i", 0.0536, 0.4405, 0.6317], ["C", "2i", 0.1088, 0.3788, 0.7631], ["C", "2i", 0.159, 0.3229, 0.8712], ["C", "2i", 0.3961, 0.1237, 0.2398], ["C", "2i", 0.4499, 0.0616, 0.372], ["C", "2i", 0.4706, 0.8624, 0.3056], ["C", "2i", 0.4797, 0.1997, 0.5662], ["H", "2i", 0.0284, 0.1428, 0.3868], ["H", "2i", 0.0649, 0.7521, 0.8447], ["H", "2i", 0.2086, 0.2741, 0.9652], ["H", "2i", 0.4473, 0.7585, 0.1549], ["H", "2i", 0.4638, 0.3538, 0.6162], ["N", "2i", 0.3495, 0.1742, 0.1333]], "relaxed_in": "r²SCAN+rVV10", "before_relaxation": {"source": "a measured one from the Crystallography Open Database", "space_group": "P-1", "cell": {"a": 7.293, "b": 7.485, "c": 8.195, "alpha": 114.23, "beta": 92.29, "gamma": 117.49}, "sites": [["C", "2i", 0.0126, 0.3037, 0.4366], ["C", "2i", 0.0396, 0.6357, 0.689], ["C", "2i", 0.0531, 0.4397, 0.6265], ["C", "2i", 0.1097, 0.3783, 0.7575], ["C", "2i", 0.1592, 0.3257, 0.8637], ["C", "2i", 0.394, 0.1202, 0.2504], ["C", "2i", 0.4468, 0.0594, 0.3761], ["C", "2i", 0.4655, 0.8666, 0.3103], ["C", "2i", 0.4813, 0.1916, 0.5649], ["H", "2i", 0.0206, 0.1694, 0.3929], ["H", "2i", 0.0665, 0.7285, 0.8187], ["H", "2i", 0.1985, 0.2839, 0.9481], ["H", "2i", 0.4417, 0.7767, 0.1806], ["H", "2i", 0.4681, 0.3227, 0.6079], ["N", "2i", 0.3471, 0.1687, 0.1467]]}}, "values": {"formation_energy_eV_per_atom": 0.239, "energy_above_hull_meV_per_atom": 379, "cohesive_energy_eV_per_atom": 5.48, "band_gap_eV": 2.72, "gap_is_direct": false, "least_direct_gap_eV": 2.74, "density_g_per_cm3": 1.32, "volume_Å3_per_atom": 10.63, "magnetic_order": "none", "dimensions_of_bonding": 0, "is_polar": false, "nearest_neighbours_Å": {"C–H": 1.07, "C–N": 1.16, "C–C": 1.21}, "neighbours": {"C1, C2, C8 and C9": "1 H at 1.08 Å and 2 C at 1.38 to 1.40 Å (C–C–C 119 to 121°)", "C3 and C7": "3 C at 1.40 to 1.42 Å", "C4": "2 C at 1.21 and 1.42 Å (178° apart)", "C5": "1 H at 1.07 Å and 1 C at 1.21 Å", "C6": "1 N at 1.16 Å and 1 C at 1.42 Å (N–C–C 179°)", "H1, H2, H3, H4 and H5": "1 C at 1.07 to 1.08 Å", "N": "1 C at 1.16 Å"}, "lowest_mixture_of_other_formulas": [{"formula": "C", "share_of_atoms": 0.567}, {"formula": "NH3", "space_group": "P2_13", "share_of_atoms": 0.267, "formation_energy_eV_per_atom": -0.365, "structure_is_from": "the Materials Project"}, {"formula": "CH4", "space_group": "I-43m", "share_of_atoms": 0.167, "formation_energy_eV_per_atom": -0.258, "structure_is_from": "the Materials Project"}], "energy_above_that_mixture_meV_per_atom": 379}, "measured": ["Measured at 173 K: a = 7.293 Å, b = 7.485 Å, c = 8.195 Å, α = 114.23°, β = 92.29° and γ = 117.49° (Bosch, Crystal Growth & Design, 2010; COD 4501923). The relaxed volume is 8.1% smaller. In the measured cell, the relaxed fractional coordinates put every atom but H within 0.14 Å of its measured place, and every H within 0.24 Å. A measured place of H is often rough, above all where it was found with X-rays, which hardly see H and put it too near the atom that it is bonded to. One C atom's nearest C in the measured crystal lies at 1.39 Å, and in the relaxed one those two lie 1.42 Å apart. Either the calculation or the measurement may be at fault, since published coordinates are often much less sure than the cell.", "Measured: volume 11.28 Å³/atom (120 K, diffraction)."], "notes_on_the_results": {"notes": ["DFT reaches this structure both by itself and after a learned potential has taken the relaxation's first steps. No distortion of lower symmetry was looked for, except any that an order of spins or orbitals brings, so the crystal may be unstable against one.", "Its volume ends 8% smaller than in the measured structure from which it began. The calculation leaves out thermal and zero-point expansion.", "The strongest bonds, judged by their lengths, form separate C₁₀H₆ and C₈H₄N₂ groups, and the shortest contact between those is H–N at 2.18 Å. Between atoms other than H it is C–N at 3.24 Å.", "No moments survive from a start with parallel spins.", "The band gap is indirect, from the zone-boundary point k = (0.5, −0.5, 0) to the zone-boundary point k = (0, 0, 0.5). The least direct gap lies at the zone-boundary point k = (0.5, −0.5, 0). Here k is in the reciprocal axes of the conventional cell."]}, "run_times": {"relaxation_and_ground_state": ["The learned potential PET-MAD, first guess at the structure, which DFT may not use (30 atoms): 17 s on 4 vCPUs (Intel Xeon).", "r²SCAN+rVV10 single point, 2 runs (30 atoms, spin-polarised): 8 s (3×3×3 k-mesh) and 12 s (36 k-points) on 16 vCPUs (Intel Xeon).", "r²SCAN+rVV10 relaxation, 5 runs (30 atoms): from 9 s (36 k-points, 2 steps) to 27 s (3×3×3 k-mesh, 14 steps) on 16 vCPUs (Intel Xeon), summing to 83 s.", "r²SCAN+rVV10 single point with band energies, 3 runs (30 atoms, 36 k-points): from 4 s (bands at 15 k-points) to 13 s (bands at 31 k-points) on 16 vCPUs, summing to 29 s.", "Together these used 36 vCPU-minutes."]}}